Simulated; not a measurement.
{"formula": "V3OF7", "space_group": "C222_1", "property": "electric field gradients and quadrupole couplings", "method": {"name": "r²SCAN+U (U = 1 eV on V)", "program": "dft", "known_error": "In our tests on 74 crystals, none a known magnet or with a U, 83 quadrupole couplings lay typically 10% from the measured ones, but small ones can be far off, and in four salts with nearly degenerate d orbitals Fe's Mössbauer splittings were mostly 1.6 to 3 times too large."}, "notes": ["The gradients are for atoms at rest. Vzz is the tensor's principal value of largest size. A coupling is the size of eQVzz/h, for the isotope's tabulated quadrupole moment Q (Stone, IAEA, INDC(NDS)-0833, 2021). A site's number counts its element's sites in the structure's order.", "The gradients are those of the magnetic state, whose order, uneven filling of the orbitals or slight distortion can give a site a gradient or an asymmetry that the structure's symmetry forbids. Where it makes a site's atoms differ, the largest is given. An NQR line leaves out the hyperfine field of that order, which would split it.", "The remaining notes are on the crystal's structure and ground state.", "In our tests on five chlorides and bromides, the gap in r²SCAN with a U was up to 1.5 eV too narrow. We have tested no fluoride, whose gap may be several eV too narrow.", "r²SCAN+U can choose the wrong magnetic order, or give one to a crystal that really has none.", "With a U, an order of the d orbitals can distort a crystal far more than it really does."], "caution": "The crystal's structure or ground state is in some doubt; see the notes after the results.", "values": {"sites": {"V1": {"Vzz_1e21_V_per_m2": 8.36, "asymmetry": 0.33, "Vzz_axis": "at 58° to its shortest bond (to F)", "isotope": "51V", "quadrupole_coupling_size_MHz": 10.5, "highest_NQR_line_MHz": 2.23}, "V2": {"Vzz_1e21_V_per_m2": -5.77, "asymmetry": 0.28, "Vzz_axis": "along its bonds to F and O", "isotope": "51V", "quadrupole_coupling_size_MHz": 7.25, "highest_NQR_line_MHz": 1.54}, "O": {"Vzz_1e21_V_per_m2": -2.84, "asymmetry": 0.34, "isotope": "17O", "quadrupole_coupling_size_MHz": 1.76, "highest_NQR_line_MHz": 0.516}, "F1": {"Vzz_1e21_V_per_m2": 11.6, "asymmetry": 0.32}, "F2": {"Vzz_1e21_V_per_m2": -8.88, "asymmetry": 0.48}, "F3": {"Vzz_1e21_V_per_m2": 9.55, "asymmetry": 0.18}, "F4": {"Vzz_1e21_V_per_m2": 10.6, "asymmetry": 0.15}}}, "structure": {"cell": {"a": 3.952, "b": 15.006, "c": 9.809}, "sites": [["V", "4b", 0, 0.0411, 0.25], ["V", "8c", 0.0017, 0.18, 0.9259], ["O", "4b", 0, 0.7923, 0.25], ["F", "4b", 0, 0.5394, 0.25], ["F", "8c", 0.0018, 0.3023, 0.0343], ["F", "8c", 0.0044, 0.1349, 0.1159], ["F", "8c", 0.0074, 0.0526, 0.6146]], "relaxed_in": "r²SCAN+U (U = 1 eV on V)", "starting_structure": "a calculated one from the Alexandria database"}, "ground_state": {"method": "r²SCAN+U", "program": "dft", "energy_above_hull_meV_per_atom": 82, "magnetic_order": "ferromagnetic", "kind_of_order_is_decided_in_this_method": false}, "notes_on_the_results": {"notes": ["By Löwdin's projections, V1's d orbitals hold 3.02 electrons, and dxy + dx²−y² − (dxz + dyz)/2 − dz² is +0.49, with z along the axis of Vzz; V2's d orbitals hold 3.23 electrons, and dxy + dx²−y² − (dxz + dyz)/2 − dz² is +0.11, with z along the axis of Vzz. These counts move charge from anions to cations, so they compare only between sites with like neighbours, and to about 0.03 electron. A positive imbalance makes Vzz more positive, but uneven p orbitals, which aren't counted, often outweigh it.", "The remaining notes are on the crystal's structure and ground state.", "The crystal's structure is within 0.1 Å of space group Cmcm.", "The crystal's relaxation began in space group Cmcm with 22 atoms in the primitive cell, and didn't keep that symmetry.", "The magnetic order is undecided, since the lowest states are too close to rank with confidence.", "The gap depends on the order: in r²SCAN+U and on the same k-points, another state, with opposed spins and no net moment, has a gap that is 0.08 eV wider.", "The electrons with a U may settle in several states, and this is the lowest that a search found in this cell."]}, "run_times": {"this_property": ["r²SCAN+U single point with electric field gradients (22 atoms, 144 k-points, spin-polarised): 74 s on 16 vCPUs (AMD EPYC).", "r²SCAN+U single point (22 atoms, 144 k-points, spin-polarised): 94 s on 16 vCPUs (AMD EPYC).", "Together these used 45 vCPU-minutes."]}}